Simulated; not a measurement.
{"formula": "PbCO3", "space_group": "Pnma", "property": "orbital make-up of the electronic states", "method": {"name": "r²SCAN, with Löwdin's projections of the states", "program": "our DFT code", "known_error": "In our tests on 61 crystals, our DFT code and VASP agreed within 0.05 eV on a centre and 1 point on a share nine times in ten, but another choice of orbitals often changes a share by 10 to 60% of itself, and typically moves a centre by 0.1 eV, or by 0.3 for an early metal's d and 0.7 for a metal's p."}, "notes": ["Our DFT code projects the states on free atoms' orbitals, made orthogonal by Löwdin's method, and our own script averages over energy, so counts and shares are approximate.", "A shell's centre is the mean energy of the middle 80% of its filled states, over all its element's atoms, and its marks are the means around their 10% and 90% points. Its count includes its share of the bonds, so a formally empty shell has one too.", "What a shell has below the lowest energy that is counted, as in the 2s bands of N, O and F, is left out, so its count can be short.", "Energies are from the valence-band top, and states are counted down to −12 eV, or −17 for Pb 6s. A shell may have gaps between its marks, so its centre is a mean and needn't be a level. Weight in a distant band can pull a mark far out, and the centre too.", "The shares of the highest filled and the lowest empty state are means over any states that are degenerate with them. Those within 0.3 eV can differ, since a flatter band nearby can outweigh that state.", "The rest of the states lies in shells that aren't named, such as most elements' outer s, or in no orbital, as between the atoms.", "These states are calculated without spin–orbit coupling, which would split Pb 6p.", "The remaining notes are on the crystal's structure and ground state.", "The gap in r²SCAN is typically 20 to 30% too narrow, by our tests.", "With spin–orbit coupling a gap in r²SCAN is usually too narrow, so it needn't be nearer the real one than the gap without."], "values": {"filled_shells": {"Pb 6s": {"electrons_per_atom": 1.9, "centre_eV": -5.01, "lower_mark_eV": -8.0, "upper_mark_eV": -0.4}, "Pb 6p": {"electrons_per_atom": 0.8, "centre_eV": -3.71, "lower_mark_eV": -7.6, "upper_mark_eV": -1.2}, "C 2p": {"electrons_per_atom": 1.4, "centre_eV": -5.9, "lower_mark_eV": -7.1, "upper_mark_eV": -4.7}, "O 2p": {"electrons_per_atom": 4.7, "centre_eV": -3.13, "lower_mark_eV": -7.1, "upper_mark_eV": -0.4}}, "shares_within_0.3_eV_of_the_valence_band_top_percent": {"O 2p": 83, "Pb 6s": 15, "Pb 6p": 1, "the rest": 1}, "shares_within_0.3_eV_of_the_conduction_band_bottom_percent": {"Pb 6p": 58, "C 2p": 23, "O 2p": 9, "the rest": 9}, "shares_of_the_highest_filled_state_percent": {"O 2p": 72, "Pb 6s": 26, "the rest": 1}, "shares_of_the_lowest_empty_state_percent": {"Pb 6p": 60, "C 2p": 23, "O 2p": 7, "the rest": 10}}, "structure": {"cell": {"a": 6.094, "b": 5.189, "c": 8.529}, "sites": [["Pb", "4c", 0.2459, 0.25, 0.0831], ["C", "4c", 0.0886, 0.25, 0.7397], ["O", "4c", 0.097, 0.25, 0.5888], ["O", "8d", 0.0906, 0.0351, 0.8155]], "relaxed_in": "r²SCAN", "starting_structure": "a calculated one from the Materials Project"}, "ground_state": {"method": "r²SCAN", "program": "our DFT code", "energy_above_hull_meV_per_atom": 0, "magnetic_order": "none"}, "notes_on_the_results": {"notes": ["The remaining notes are on the crystal's structure and ground state.", "The crystal's relaxation began in space group P2_1/c with 20 atoms in the primitive cell, and ended within 0.03 Å of the higher symmetry of space group Pnma."]}, "run_times": {"this_property": ["Our DFT code, r²SCAN single point with density of states (20 atoms, 60 k-points, 693-point k-mesh for the density of states): 25 s on 16 vCPUs (AMD EPYC)."]}}